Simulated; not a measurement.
{"formula": "Ac4RhPtBr2", "space_group": "P2/m", "property": "electric field gradients and quadrupole couplings", "method": {"name": "r²SCAN+rVV10", "program": "dft", "known_error": "In our tests on 74 crystals, 83 quadrupole couplings of various elements lay typically 10% from the measured ones, and within 25% four times in five, though small ones can be far off."}, "notes": ["The gradients are for atoms at rest. Vzz is the tensor's principal value of largest size. A coupling is the size of eQVzz/h, for the isotope's tabulated quadrupole moment Q (Stone, IAEA, INDC(NDS)-0833, 2021). A site's number counts its element's sites in the structure's order.", "Spin–orbit coupling is left out, which can move the gradients at and beside Pt. In our tests it moved some heavy elements' by next to nothing, and Bi's in Bi₂Se₃ by over half.", "We haven't compared a gradient at Ac1 and Ac2 with measurement, so the known error doesn't cover it."], "caution": "Some of these results are doubtful; see the notes after them.", "values": {"sites": {"Ac1": {"Vzz_1e21_V_per_m2": 4.03, "asymmetry": 0.05}, "Ac2": {"Vzz_1e21_V_per_m2": -4.12, "asymmetry": 0.0}, "Rh": {"Vzz_1e21_V_per_m2": -4.26, "asymmetry": 0.16}, "Pt": {"Vzz_1e21_V_per_m2": null}, "Br1": {"Vzz_1e21_V_per_m2": 1.57, "asymmetry": 0.36, "Vzz_axis": "at 45° to its shortest bond (to Ac)", "isotope": "79Br", "quadrupole_coupling_size_MHz": 11.7, "highest_NQR_line_MHz": 5.98}, "Br2": {"Vzz_1e21_V_per_m2": -0.81, "asymmetry": 0.52, "Vzz_axis": "along b", "isotope": "79Br", "quadrupole_coupling_size_MHz": 6.05, "highest_NQR_line_MHz": 3.16}}}, "structure": {"cell": {"a": 7.576, "b": 4.345, "c": 8.534, "beta": 107.25}, "sites": [["Ac", "2m", 0.2628, 0, 0.8031], ["Ac", "2n", 0.2283, 0.5, 0.1972], ["Rh", "1a", 0, 0, 0], ["Pt", "1e", 0.5, 0.5, 0], ["Br", "1f", 0, 0.5, 0.5], ["Br", "1g", 0.5, 0, 0.5]], "relaxed_in": "r²SCAN+rVV10", "starting_structure": "a calculated one from the Alexandria database"}, "ground_state": {"method": "r²SCAN+rVV10", "program": "dft", "energy_above_hull_meV_per_atom": 0, "magnetic_order": "none"}, "notes_on_the_results": {"notes": ["In 10²¹ V/m², Vzz comes out as −10.4 (asymmetry 0.01) at Pt. That isn't given as a value, since it's what is left of large parts that cancel, on which our codes have disagreed.", "At Br2, a coarser mesh of k-points changes the gradient by 5%.", "By Löwdin's projections, Br1's p orbital along the axis of Vzz holds 1.74 electrons, and the two across it 1.79 each on average; Br2's p orbital along the axis of Vzz holds 1.79 electrons, and the two across it 1.77 each on average. These counts move charge from anions to cations, so they compare only between sites with like neighbours, and to about 0.03 electron. In our tests an imbalance of under 0.2 electron followed the gradient poorly.", "At Ac1, Ac2 and Rh, a coarser mesh of k-points may change the gradient by up to a quarter, or by 0.04 × 10²¹ V/m² where it is small."]}, "run_times": {"this_property": ["r²SCAN+rVV10 single point with electric field gradients, 2 runs (8 atoms): 67 s (704 k-points) and 2.1 min (1,440 k-points) on 16 vCPUs (Intel Xeon).", "r²SCAN+rVV10 single point (8 atoms, 336 k-points): 53 s on 16 vCPUs (Intel Xeon).", "Together these used 66 vCPU-minutes."]}}